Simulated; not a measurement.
{"formula": "Mg3HgTe4", "space_group": "P-43m", "property": "point defect", "of": {"defect": "interstitial Mg"}, "method": {"name": "HSE06 supercell at one k-point, with the atoms held where r²SCAN+rVV10 left them after a search in PBEsol, and corrected for its size", "program": "VASP 6.6.1, with our DFT code for the band gap and the permittivities, and pydefect 0.10.1 for the correction", "known_error": "This sort of defect wasn't checked systematically, but donors' levels deeper than 0.1 eV were 0.3 eV from measured ones on average, and anion vacancies' 0.5 eV."}, "notes": ["Charges from +2 to 0 were calculated, in a supercell of 48 atoms whose images lie 11.2 Å apart. There, at one mean-value k-point, away from Γ, VASP relaxed eight defect structures with PBEsol, and then, with r²SCAN+rVV10, the best at each charge that the defect held. A relaxation stops, often at its first step in the second functional, once it is predicted to gain under 4 meV more in the first or 8 meV in the second, and that gain is counted. One that runs out of steps may have up to 50 meV left. The size correction (after Kumagai and Oba) uses a static permittivity of 10.0.", "Only its likeliest places were calculated, so a lower one may have been missed. Only the nearest neighbours are listed, so longer bonds may be left out.", "A shallow level's depth isn't the hybrid's own, since the model takes its mass and permittivity from the study in r²SCAN.", "The remaining notes are on the crystal's structure and ground state.", "The gap in r²SCAN+rVV10 is typically 20 to 30% too narrow, by our tests.", "With spin–orbit coupling a gap in r²SCAN+rVV10 is usually too narrow, so it needn't be nearer the real one than the gap without."], "caution": "Some of these results are doubtful; see the notes after them.", "values": {"host_band_gap_eV": 1.99, "stable_charges": [2, 1, 0], "further_charges_may_be_stable": true, "transition_levels": [{"charges": "+2/+1", "above_valence_band_eV": 1.89, "below_conduction_band_eV": 0.1, "kind": "shallow donor"}, {"charges": "+1/0", "above_valence_band_eV": 1.96, "below_conduction_band_eV": 0.03, "kind": "shallow donor"}]}, "structure": {"cell": {"a": 6.459}, "sites": [["Mg", "3c", 0, 0.5, 0.5], ["Hg", "1a", 0, 0, 0], ["Te", "4e", 0.2538, 0.2538, 0.2538]], "relaxed_in": "r²SCAN+rVV10", "starting_structure": "a calculated one, made by putting other elements into a structure from the Materials Project or the Crystallography Open Database and relaxing it with the learned potential PET-OMat"}, "ground_state": {"method": "r²SCAN+rVV10", "program": "our DFT code", "energy_above_hull_meV_per_atom": 10, "magnetic_order": "none"}, "notes_on_the_results": {"notes": ["VASP then ran HSE06 on four of the defect's structures and on the perfect cell, with the atoms held. Those are the states that were stable in r²SCAN or might become so, and the hybrid hasn't tested any other charge. The valence-band top is the perfect cell's highest level, moved by r²SCAN's step from its k-point to the true top, and the gap of 2.0 eV is HSE06's by our DFT code. These values leave out spin–orbit coupling, which narrows the ground state's gap by 0.24 eV.", "As the Fermi level rises through the gap, the defect's charge goes from +2 to +1, then 0. (+2/+1) is shallow: no deeper state of its electron was found, and a hydrogen-like model with a calculated band mass of 0.18 free-electron masses binds it by roughly 0.098 eV. (+1/0) is shallow: no deeper state of its electron was found, and a hydrogen-like model with a calculated band mass of 0.18 free-electron masses binds it by roughly 0.025 eV. No negative state was found to be stable in the gap.", "Counting from the valence-band top, the study from r²SCAN+rVV10's energies, in the same gap, has (+2/+1) shallow, about 0.098 eV from the conduction-band bottom by a hydrogen-like model; (+1/0) shallow, about 0.025 eV from the conduction-band bottom by a hydrogen-like model.", "At a charge of +2, it has 4 Te at 2.79 Å and 6 Mg at 3.32 Å.", "No run was made at a negative charge, since the search stops where PBEsol shows no level of the defect's own for more electrons, so such a state isn't ruled out.", "These further numbers aren't settled. Another state at a charge of +1 isn't counted, since some of the charge is in a band. If it is counted, then by HSE06's own states, at +2, +1 and 0, (+2/+1) lies 0.14 eV inside the conduction band. The energy of so spread an electron depends on the cell. At its one k-point, the perfect crystal's lowest empty level lies 0.73 eV above the conduction-band bottom, and the electron gains up to 0.08 eV by exchange with itself."]}, "run_times": {"this_property": ["Our DFT code, r²SCAN single point, 2 runs (8 atoms): 6 s (128 k-points) and 9 s (32 k-points) on 4 vCPUs (AMD EPYC).", "Our DFT code, r²SCAN single point with band energies, 3 runs (8 atoms): from 5 s (32 k-points, bands at 4 k-points) to 6 s (5×5×5 k-mesh, bands at 4 k-points) on 4 vCPUs, summing to 17 s.", "Our DFT code, HSE06 single point (8 atoms, 32 k-points): 12 s on 16 vCPUs (AMD EPYC).", "Our DFT code, r²SCAN DFPT Γ-point phonons, permittivity and Born charges with their ground state (8 atoms, 54 k-points, further k-points of its own for the field's response): 3.1 min on 4 vCPUs (Intel Xeon Platinum 8488C).", "pydefect, finite-size charge corrections, 11 runs: 2 to 3 s each on 4 vCPUs (AMD EPYC), summing to 26 s.", "Its runs, timed or not, include those on the perfect crystal, and the semilocal search for the defect's structures."]}}